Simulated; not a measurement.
{"formula": "Cs2TeI6", "space_group": "Fm-3m", "property": "relaxed structure and ground state", "method": {"name": "B3LYP", "program": "dft", "in_general": "The crystal is relaxed with density functional theory in a plane-wave PAW code, using B3LYP, a hybrid functional that was fitted to molecules, with a fifth of exact exchange, with spin. DFT starts from a learned potential's guess (PET-MAD or PET-OMat) where that lies near the starting structure, and from the starting structure too where the guess goes far. A few collinear magnetic orders are tried wherever a moment survives, and the relaxation keeps the starting symmetry unless such an order lowers it. All this is at 0 K, for perfectly ordered crystals, without zero-point energy, spin–orbit coupling, a Hubbard U or long-range dispersion forces. Here r²SCAN relaxes each crystal first and searches its magnetic orders. B3LYP then relaxes it again on a coarser k-mesh, and its energy is corrected to the usual mesh by the change that r²SCAN shows between the two. In HSE06, where we tested it, that leaves an error of about 2 meV per atom in an insulator, and up to 20 in a metal. Where both functionals give a crystal no moments and a gap of over 0.15 eV, and r²SCAN shows that the coarser mesh displaces its structure, that is corrected in the same way.", "caveats": ["Spin–orbit coupling, which is left out, may narrow this gap. In our tests on 207 iodides, pooled over methods from PBE and r²SCAN to hybrids and G₀W₀, it took 0.2 eV off the gap in the median, and up to 0.5."]}, "structure": {"cell": {"a": 12.393}, "sites": [["Cs", "8c", 0.25, 0.25, 0.25], ["Te", "4a", 0, 0, 0], ["I", "24e", 0.2416, 0, 0]], "relaxed_in": "B3LYP", "starting_structure": "a calculated one from the Materials Project", "before_relaxation": {"space_group": "Fm-3m", "cell": {"a": 11.865}, "sites": [["Cs", "8c", 0.25, 0.25, 0.25], ["Te", "4a", 0, 0, 0], ["I", "24e", 0.2493, 0, 0]]}}, "values": {"volume_Å3_per_atom": 52.88, "density_g_per_cm3": 4.03, "formation_energy_eV_per_atom": -0.886, "band_gap_eV": 2.58, "least_direct_gap_eV": 2.73, "magnetic_order": "none"}, "measured": ["Measured at an unlisted temperature: a = 11.700 Å (Manojlovic, Bulletin of the Institute of Nuclear Sciences Boris Kidrich 6, 149, 1956; COD 1534979). The relaxed volume is 18.8% larger. Only the cell is compared, since that entry's coordinates are uncertain."], "notes_on_the_results": {"notes": ["Relaxed Cs₂TeI₆: space group Fm-3m, 9 atoms in the primitive cell, 52.88 Å³ per atom, 4.03 g/cm³", "Neighbours: Cs has 12 I at 4.38 Å [CsI₁₂ cuboctahedron]. Te has 6 I at 2.99 Å [TeI₆ octahedron]. I has 1 Te at 2.99 Å and 4 Cs at 4.38 Å.", "Formation energy: −0.886 eV per atom, from bcc Cs (space group Im-3m), trigonal Te (space group P3_121) and solid I₂ (space group Cmce).", "Magnetism: no moments.", "r²SCAN had relaxed the crystal to 46.86 Å³ per atom.", "Band gap (B3LYP): 2.58 eV, indirect, from a point near k = (0.67, 0.67, 0) to L. At their nearest, the two edges' k-points lie 0.28 Å⁻¹ apart. The least direct gap is 2.73 eV, at L. Spin–orbit coupling, which is left out, may narrow this gap. In our tests on 207 iodides, pooled over methods from PBE and r²SCAN to hybrids and G₀W₀, it took 0.2 eV off the gap in the median, and up to 0.5. On this structure r²SCAN's gap is 1.78 eV, from Γ to L, and its least direct gap is 2.02 eV. Here k is in the reciprocal axes of the conventional cell."]}, "run_times": {"this_calculation": ["r²SCAN single point, 3 runs (9 atoms): from 7 s (16 k-points) to 11 s (5×5×5 k-mesh) on 4 vCPUs (Intel Xeon), summing to 27 s.", "r²SCAN relaxation, 2 runs (9 atoms): 25 s (5×5×5 k-mesh, 2 steps) and 27 s (3×3×3 k-mesh, 6 steps) on 4 vCPUs (Intel Xeon).", "B3LYP relaxation (9 atoms, 16 k-points, 5 steps): 47 s on 16 vCPUs (Intel Xeon).", "r²SCAN single point with band energies, 3 runs (9 atoms, 3×3×3 k-mesh): from 8 s (bands at 13 k-points) to 21 s (bands at 7 k-points) on 4 vCPUs (Intel Xeon), summing to 41 s.", "B3LYP single point with band energies, 2 runs (9 atoms, 3×3×3 k-mesh, bands at 1 k-point): 18 to 45 s each on 16 vCPUs.", "Together these used 37 vCPU-minutes."]}}